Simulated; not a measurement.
{"formula": "CsRbMoS4", "space_group": "P2_1/m", "property": "refractive index and optical absorption", "method": {"name": "r²SCAN+rVV10 by independent particles, moved to HSE06's gap, without excitons, local fields, phonons or spin–orbit coupling", "program": "dft", "known_error": "In our tests on 54 crystals with direct gaps over 1.2 eV, it missed the refractive index measured below the gap by 3% on average, while Abbe numbers were about a quarter too high, and absorption near the edge was often only half the measured."}, "notes": ["The onsets share the error of HSE06's gap. In our tests on 150 semiconductors to which it gave 1 to 4 eV, HSE06 missed the measured gap by 0.3 eV on average, and was up to about 1 eV too narrow in ionic ones.", "Coordinates of k are in the reciprocal axes of the conventional cell.", "The remaining notes are on the crystal's structure and ground state.", "The gap in r²SCAN+rVV10 is typically 20 to 30% too narrow, by our tests."], "structure": {"cell": {"a": 6.658, "b": 7.036, "c": 9.823, "beta": 108.25}, "sites": [["Cs", "2e", 0.2714, 0.25, 0.3877], ["Rb", "2e", 0.6922, 0.25, 0.9885], ["Mo", "2e", 0.1141, 0.25, 0.7722], ["S", "2e", 0.1952, 0.25, 0.0081], ["S", "2e", 0.7706, 0.25, 0.6732], ["S", "4f", 0.2496, -0.0013, 0.7047]], "relaxed_in": "r²SCAN+rVV10", "starting_structure": "a calculated one from the Alexandria database"}, "values": {"refractive_index_at_long_wavelengths": 2.26, "electronic_permittivity": 5.11, "refractive_index_at_589_nm": 2.52, "refractive_index_at_589_nm_by_polarisation": {"at 3° from c": 2.46, "nearly perpendicular to the bc plane": 2.54, "along b": 2.56}, "birefringence_at_long_wavelengths": 0.051, "birefringence_at_589_nm": 0.096, "abbe_number": null, "onset_of_direct_absorption_at_1_per_μm_eV": 2.61, "onset_above_band_gap_eV": 0.05, "onset_of_direct_absorption_at_10_per_μm_eV": 2.81, "direct_absorption_at_589_nm_per_μm": 0, "efficiency_of_an_ideal_solar_cell_0.5_μm_thick_by_direct_absorption_percent": 10.2}, "ground_state": {"method": "r²SCAN+rVV10", "program": "dft", "energy_above_hull_meV_per_atom": 5, "magnetic_order": "none"}, "notes_on_the_results": {"notes": ["Every transition is moved up by 0.58 eV, which makes the least direct gap 2.59 eV, as in HSE06. The band gap in HSE06 is 2.57 eV, and without phonons nothing is absorbed between the two.", "The transition across r²SCAN+rVV10's least direct gap, at a point near k = (0.44, 0, −0.05), is weak: its Kane energy 2|p|²/m is 0.08 eV, as a mean over polarisations. The first transition at that point whose mean Kane energy is 1 eV or more lies 1.62 eV higher.", "Some polarisation reaches 1 per μm at 2.59 eV, and at 2.76 eV all of them do, a spread of 0.17 eV. The first polarisation lies along b and the last at 6° from c, 90° apart.", "Up to 10 eV, the mean ε₂, smoothed by 0.1 eV, has 5 peaks, of which the lowest in energy and the most prominent are 7.2 at 3.1 eV, 7.7 at 4.4 eV, 4.3 at 5.4 eV and 5.1 at 6.5 eV.", "The mean index rises by 0.3850 from 656 to 486 nm, for an Abbe number of 4.0, which doesn't count, since the crystal absorbs at or near those wavelengths.", "Sunlight (AM1.5G) offers 5.4 mA/cm² above the band gap of 2.57 eV, of which a film 500 nm thick on a mirror, with no reflection at its front, absorbs 4.9. With only the radiative loss of a perfect absorber with that gap, a film's efficiency would be 10.2%."]}, "run_times": {"this_property": ["HSE06 single point with band energies (14 atoms, 24 k-points, bands at 8 k-points): 13 s on 16 vCPUs (AMD EPYC).", "r²SCAN+rVV10 single point with independent-particle optics (14 atoms, 40 k-points, 143 bands, k·p interpolation between the k-points): 75 s on 4 vCPUs (Intel Xeon).", "r²SCAN+rVV10 single point with independent-particle optics (14 atoms, 40 k-points, 1 k-point for the optics, 38 empty bands): 69 s on 4 vCPUs (Intel Xeon).", "Together these used 13 vCPU-minutes."]}}